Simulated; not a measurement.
{"formula": "TlBr3", "space_group": "C2/m", "property": "orbital make-up of the electronic states", "method": {"name": "r²SCAN+rVV10, with Löwdin's projections of the states", "program": "our DFT code", "known_error": "In our tests on 61 crystals, our DFT code and VASP agreed within 0.05 eV on a centre and 1 point on a share nine times in ten, but another choice of orbitals often changes a share by 10 to 60% of itself, and typically moves a centre by 0.1 eV, or by 0.3 for an early metal's d and 0.7 for a metal's p."}, "notes": ["Our DFT code projects the states on free atoms' orbitals, made orthogonal by Löwdin's method, and our own script averages over energy, so counts and shares are approximate.", "A shell's centre is the mean energy of the middle 80% of its filled states, over all its element's atoms, and its marks are the means around their 10% and 90% points. Its count includes its share of the bonds, so a formally empty shell has one too.", "Energies are from the valence-band top, and states are counted down to −17 eV. A shell may have gaps between its marks, so its centre is a mean and needn't be a level. Weight in a distant band can pull a mark far out, and the centre too.", "The shares of the highest filled and the lowest empty state are means over any states that are degenerate with them. Those within 0.3 eV can differ, since a flatter band nearby can outweigh that state.", "The rest of the states lies in shells that aren't named, such as most elements' outer s, or in no orbital, as between the atoms.", "These states are calculated without spin–orbit coupling, which would split Br 4p and Tl 6p.", "The remaining notes are on the crystal's structure and ground state.", "The gap of a halide in r²SCAN+rVV10 is typically 25 to 35% too narrow, by our tests."], "caution": "The crystal's structure or ground state is in some doubt; see the notes after the results.", "values": {"filled_shells": {"Tl 6s": {"electrons_per_atom": 1.1, "centre_eV": -5.44, "lower_mark_eV": -10.1, "upper_mark_eV": -5.0}, "Tl 6p": {"electrons_per_atom": 1.4, "centre_eV": null, "lower_mark_eV": null, "upper_mark_eV": -1.6}, "Br 4p": {"electrons_per_atom": 5.2, "centre_eV": -1.21, "lower_mark_eV": -3.4, "upper_mark_eV": -0.2}}, "shares_within_0.3_eV_of_the_valence_band_top_percent": {"Br 4p": 98, "the rest": 1}, "shares_within_0.3_eV_of_the_conduction_band_bottom_percent": {"Br 4p": 55, "Tl 6s": 42, "the rest": 3}, "shares_of_the_highest_filled_state_percent": {"Br 4p": 100}, "shares_of_the_lowest_empty_state_percent": {"Br 4p": 51, "Tl 6s": 44, "the rest": 6}}, "structure": {"cell": {"a": 6.866, "b": 11.893, "c": 6.697, "beta": 109.42}, "sites": [["Tl", "4g", 0, 0.1665, 0], ["Br", "4i", 0.2384, 0, 0.2556], ["Br", "8j", 0.2475, 0.1707, 0.7484]], "relaxed_in": "r²SCAN+rVV10", "starting_structure": "a calculated one from the Alexandria database"}, "ground_state": {"method": "r²SCAN+rVV10", "program": "our DFT code", "energy_above_hull_meV_per_atom": 0, "magnetic_order": "none"}, "notes_on_the_results": {"notes": ["Part of Tl 6p lies far down, among the s bands, which pull its lower mark down to −13.9 eV, and can pull its centre too, which comes out at −5.89 eV, so neither is given as a value.", "The remaining notes are on the crystal's structure and ground state.", "Learned potentials relaxed some other structures of this formula and put them higher, and DFT didn't calculate them, so one may still be lower."]}, "run_times": {"this_property": ["Our DFT code, r²SCAN+rVV10 single point with density of states (8 atoms, 100 k-points, 900-point k-mesh for the density of states): 35 s on 16 vCPUs (Intel Xeon)."]}}